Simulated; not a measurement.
{"formula": "Cu3Al", "space_group": "Fm-3m", "property": "Seebeck coefficient against doping and temperature", "of": {"carriers": "electrons"}, "method": {"name": "Boltzmann equation at a constant relaxation time, on r²SCAN's bands with spin–orbit coupling", "program": "The DFT code and BoltzTraP2 26.3.1", "known_error": "In our tests on six undoped semimetals at 300 K, it had the wrong sign in four, and missed the measured coefficients by 9 to 177 μV/K. In later tests with the DFT code on ScAs and WSi₂, whose bands overlap by over 1 eV, it had the right signs, and missed their small coefficients by up to 7 μV/K. Our only test on a doped crystal whose bands overlap by over 0.1 eV in r²SCAN was Cu₃SbSe₄, which is really a semiconductor, and there it missed measured coefficients by up to 340 μV/K."}, "notes": ["Each mass is that of one parabolic band with as many electrons and the same conductivity or Seebeck coefficient. Those are of the electrons alone, and count the undoped crystal's own among them. The Seebeck mass is null where no such band was found.", "While one sign of carrier conducts, the coefficient depends on how the relaxation time changes with energy, and not on its length. The second set of values has scattering in proportion to the density of states, which in doped crystals missed measurements by more, nearly always falling short, and sometimes had the wrong sign. Among undoped semimetals it had the measured sign in CoSi, NbP, NbAs, TaAs and ScAs, but on r²SCAN's bands not in Fe₂VAl.", "Doping only moves the Fermi level in the static crystal's bands, which is crude at 10²¹ per cm³. Phonon drag and polarons are left out, and whether the crystal can be so doped or so heated isn't calculated.", "The remaining notes are on the crystal's structure and ground state.", "A real form can lie above another if it is made at high pressure or temperature. DFT can also misrank two forms, as r²SCAN puts rutile above anatase, and hcp Co above bcc."], "caution": "Some of these results are doubtful; see the notes after them.", "values": {"net_doping_per_cm3": [1e+18, 1e+19, 1e+20, 1e+21], "seebeck_coefficient_microvolt_per_K": {"300 K": [0, 0, 0, 0], "600 K": [0, 0, 0, 0], "900 K": [0, 0, 0, 0]}, "seebeck_coefficient_with_scattering_by_density_of_states_microvolt_per_K": {"300 K": [-2, -2, -2, -2], "600 K": [-5, -5, -5, -4], "900 K": [-7, -7, -7, -7]}, "conductivity_over_relaxation_time_1e18_per_ohm_m_s": {"300 K": [1700, 1700, 1700, 1700], "600 K": [1700, 1700, 1700, 1700], "900 K": [1700, 1700, 1700, 1700]}, "undoped_seebeck_coefficient_microvolt_per_K": {"300 K": 0, "600 K": 0, "900 K": 0}, "undoped_seebeck_coefficient_with_scattering_by_density_of_states_microvolt_per_K": {"300 K": -2, "600 K": -5, "900 K": -7}, "undoped_conductivity_over_relaxation_time_1e18_per_ohm_m_s": {"300 K": 1700, "600 K": 1700, "900 K": 1700}, "undoped_carriers_of_each_sign_per_cm3": {"300 K": 1.8e+22, "600 K": 1.8e+22, "900 K": 1.8e+22}, "fermi_level_above_the_conduction_band_bottom_eV": {"300 K": [2.18, 2.18, 2.19, 2.23], "600 K": [2.18, 2.18, 2.19, 2.23], "900 K": [2.19, 2.19, 2.19, 2.23]}, "conductivity_mass_in_electron_masses": {"300 K": [0.71, 0.71, 0.71, 0.71], "600 K": [0.71, 0.71, 0.71, 0.72], "900 K": [0.71, 0.71, 0.71, 0.72]}, "seebeck_mass_in_electron_masses": {"300 K": [null, null, null, null], "600 K": [null, null, null, null], "900 K": [0.38, 0.38, 0.37, 0.35]}, "highest_power_factor_over_relaxation_time_1e10_W_per_m_K2_s": {"300 K": 0.00098, "600 K": 0.0051, "900 K": 0.0085}, "doping_at_that_power_factor_per_cm3": {"300 K": 1e+17, "600 K": 1e+17, "900 K": 1e+17}, "seebeck_coefficient_at_that_power_factor_microvolt_per_K": {"300 K": 0, "600 K": 0, "900 K": 0}, "overlap_of_these_bands_eV": 6.05}, "structure": {"cell": {"a": 5.782}, "sites": [["Cu", "4a", 0, 0, 0], ["Cu", "8c", 0.25, 0.25, 0.25], ["Al", "4b", 0.5, 0.5, 0.5]], "relaxed_in": "r²SCAN", "starting_structure": "a calculated one from the Materials Project"}, "ground_state": {"method": "r²SCAN", "program": "dft", "energy_above_hull_meV_per_atom": 17, "magnetic_order": "none"}, "notes_on_the_results": {"notes": ["The undoped crystal's own electrons and holes change the coefficient by 10 μV/K or more up to 10²¹ per cm³ at 300 K, up to 10²¹ at 600 K and up to 10²¹ at 900 K, and the second set's often at heavier doping and lower temperature too. Those values hang on the overlap, and on giving electrons and holes the same relaxation time. r²SCAN can close a real gap.", "The bands have an overlap of 6.05 eV, against an overlap of 6.04 eV without spin–orbit coupling. A narrow gap or an overlap can change much with the method, and these results with it.", "Within 0.3 eV of their bottom, the conduction bands have minima at X (3 valleys) and at W (6 valleys, 0.10 eV higher). Valleys with a barrier of under 15 meV between them count as one.", "BoltzTraP2 interpolated the bands from 703 k-points that symmetry leaves distinct, and misses further points in and around the overlap by about 10 meV.", "If the real crystal has a gap, even HSE06 may leave it too narrow or closed, since the structure was relaxed without one, which can move the bonds that set it.", "The undoped values hang on the overlap, and the coefficient above all on the assumption that electrons and holes have the same relaxation time.", "The highest power factor is sought among the dopings of 10¹⁷ to 10²¹ per cm³ that give the coefficient the carriers' own sign, and leave the Fermi level within 0.5 eV of the overlap. At 300, 600 and 900 K it is still rising at one of those limits. At 300, 600 and 900 K its coefficient is under 100 μV/K in size, so the carriers' own conduction of heat would leave a poor thermoelectric.", "The remaining notes are on the crystal's structure and ground state.", "The crystal lies 17 meV per atom above another structure of this formula, one from the Materials Project in space group Pmmn."]}, "run_times": {"this_property": ["r²SCAN+SOC single point with band energies (4 atoms, 1,024 k-points, bands at 35 k-points): 10 s on 4 vCPUs (AMD EPYC).", "r²SCAN+SOC single point with band energies, 3 runs (4 atoms, 1,024 k-points): from 7 s (bands at 256 k-points) to 9 s (bands at 180 k-points) on 16 vCPUs (AMD EPYC), summing to 23 s.", "BoltzTraP2, band interpolation and Boltzmann transport (4 atoms, 13 bands, 703 irreducible k-points): 52 s on 4 vCPUs (AMD EPYC).", "BoltzTraP2, band interpolation and search for valleys (4 atoms, 13 bands, 703 irreducible k-points): 44 s on 4 vCPUs (AMD EPYC).", "Together these used 13 vCPU-minutes."]}}